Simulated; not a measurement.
{"series": "Scattering at NiAl(111), ending in Al, with roughness on the atoms' scale", "what_changes": "the roughness", "about": "These values are gathered from the members' own records, and the series may have further members that aren't given here. A pair of members is compared in the methods that have both. The methods disagree on it if two put it in opposite orders, each by more than any stated margin, and it's otherwise too close to tell if one is within that margin. Signs are counted likewise. A percentage is null where the mean size is within the margin. Agreement between methods doesn't show that they're right.", "quantities": [{"quantity": "drift_lost", "methods_and_checks": ["Plane-wave PAW DFT in the DFT code gave the probabilities with which the face reflects each Bloch state at the Fermi level of a half-infinite crystal into each other one. Boltzmann's equation then gave what that costs a current along the face, with the crystal's own band velocities and one mean free path for all states. Nothing is fitted. Structures were relaxed in r²SCAN (with rVV10 under a sheet), in cells about 1 nm wide, but for steps and ordered layers. A learned potential first relaxed any defects and roughness, and annealed or melted any cover that was laid at random, which may have ordered. All methods share those structures. Faces and their endings were chosen by their geometry, and not by their energies. drift_lost is 0 for a face that keeps every electron's velocity along it, and 1 for a diffuse one, and it passes 1 where electrons are turned back. One minus it is the specularity that gives a thick film the same resistivity under Fuchs' boundary condition on this crystal's own Fermi surface. That isn't the one that the free-electron formula would fit, nor the share that keeps its wavevector. The added resistivity times the thickness is for one such face on a film that is much thicker than the mean free path, and doesn't depend on that path. Both are means over the current's directions in the face, unless one is named. A point defect's cross-section is the rise in drift_lost over the flat bare face's, times the area for each defect. The atoms are frozen. Left out are roughness on scales beyond the cell, any conduction by surface states or by a covering layer itself, collisions while an electron lingers at the face, and a thin film's own quantised bands. This method missed its lab check. The main method differed from 14 measured rises in resistivity of thin single-crystal films, of 6 elemental metals, by a factor of 1.8 on average (all too low), with a guessed roughness or cover and the other face diffuse. In the one magnet it was over fourfold too low. It differed from 12 measured effects of covering or roughening a face by a factor of 2.0 on average, and on differences between one metal's covers did hardly better than predicting none. Nearly all of those measurements are from one laboratory. No compound has a firm check. Earlier calculations of scattering at faces missed too. For adsorbates in eight small cells, a cutoff of 570 eV, a thicker slab and a denser self-consistent mesh each moved drift_lost by at most 1.5%, four times the summed k-points by at most 3% (but one bare face's by 7%), and a deeper and finer relaxation by at most 6%. Cells 1.5 times as wide moved it by at most 3% for four rough faces and by +13% for an oxidised one, and raised four lone adsorbates' cross-sections by 0 to 23%. A smearing of 0.2 eV can itself change a face's reflections. Quantum wave packets, in tight-binding models fitted to DFT, were run on wide unrelaxed films 4 to 10 nm thick, with a lifetime of 15 fs. Their rise over the bulk's resistivity was the following multiple of this model's for the same finite film: 1.07 to 1.4 for rough Cu(111) and Cu(100), 1.4 to 1.6 for rough Rh(111), 1.6 to 2.4 for rough Mo(100), 0.8 to 0.9 for flat Cu(111), 1.2 to 1.3 for flat Rh(111), and 1.6 to 1.9 for flat Mo(100). On flat Cu(100) they gave a rise of 2 to 4%, where this model gives under 0.5%."], "members": [{"member": "flat and bare", "r²SCAN": 0.775, "PBEsol": 0.765, "LAK": 0.778}, {"member": "half of a further layer, on random sites", "note": "A whole layer of the conductor is 1.65 Å thick.", "r²SCAN": 0.795, "PBEsol": 0.779, "LAK": 0.801}, {"member": "half of a further layer, as a strip between two straight steps", "note": "A whole layer of the conductor is 1.65 Å thick. Its steps are about 14.0 Å apart.", "r²SCAN": 0.787, "PBEsol": 0.769, "LAK": 0.807}], "agreement": {"margin": 0.02, "all methods": {"on_each_member's_sign": {"agree": 3, "disagree": 0}, "on_each_pair's_order": {"agree": 0, "disagree": 0, "too_close_to_tell": 3}}, "PBEsol against r²SCAN": {"on_each_member's_sign": {"agree": 3, "disagree": 0}, "on_each_pair's_order": {"agree": 0, "disagree": 0, "too_close_to_tell": 3}, "mean_difference": -0.0147, "mean_absolute_difference_as_percent_of_the_mean_size": 1.9, "mean_absolute_difference_in_changes_between_members_as_percent_of_their_mean_size": null}, "LAK against r²SCAN": {"on_each_member's_sign": {"agree": 3, "disagree": 0}, "on_each_pair's_order": {"agree": 0, "disagree": 0, "too_close_to_tell": 3}, "mean_difference": 0.00967, "mean_absolute_difference_as_percent_of_the_mean_size": 1.2, "mean_absolute_difference_in_changes_between_members_as_percent_of_their_mean_size": null}}}]}